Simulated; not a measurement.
{"material": "amorphous SiO₂/largely crystalline HfO₂ with an oxide layer of 50% Dy and 50% Li", "family": "dipole layers between amorphous silica and largely crystalline hafnia", "design": {"dopant": "Li", "codopant": "Dy", "share": 50}, "added_cations_1e14_per_cm2": {"Dy": 3.63, "Li": 3.63}, "method": "Learned potentials made this structure. NEP89 quenched the two films, and PET-MAD relaxed them, and then, with every mass set to 25 u, melted the middle of the stack at 5000 K, held it at 3200 K for 4.5 ps, cooled it to 1400 K in 9 ps and then to 100 K, and relaxed it. r²SCAN in our DFT code at 500 eV (PAW, Γ point, dipole correction) then relaxed it for up to 12 steps, towards 0.12 eV/Å. Atoms tagged 0 stayed where the potentials put them, and those tagged 2 moved as one body. The undoped stacks' and crystalline oxides' values were calculated beforehand in our DFT code, with the same PAW files. A threshold shift is the vacuum step of a blank, which is the same stack with a layer of HfO₂, less this stack's. The learned potential is poor for open 4f shells, so it melted Y in place of Dy, and only the DFT relaxation tells the two apart. There Dy is trivalent, with its 4f electrons held in the core, so their levels are left out of the gap.", "check_against_measurements": "This method missed its check: for six elements, differences between mean shifts were 0.32 V off, where 0.25 was allowed and predicting no change gives 0.44. That supports a large change's direction, and not its size. The other quantities are unchecked. Measured with Dy alone, in other stacks: about −0.25 V from a 1 nm cap, of which an unknown share reached the interface (Van Elshocht et al., Journal of Vacuum Science and Technology B 27, 209, 2009). No measured shift was compared for Li.", "limits": "There is no silicon channel, gate metal or fixed charge, and the layer was put at the interface by hand. The potentials have no explicit long-range electrostatics. PET-MAD's energies favour large dipoles more than r²SCAN's do, so it probably exaggerates differences between layers. The slab's free faces can set its gap. The melt's height is fixed by an assumed volume for each oxide, which the added thickness mostly repeats.", "note": "This is one small glass. Its step scatters from glass to glass by 0.6 to 1.2 V, depending on the layer, so only the mean of many is a prediction. A state's shares are as our DFT code divides it among the atoms, and another division would give other shares.", "caution": "Some of these results are doubtful; see the notes after them.", "zero_of_the_shifts": "The blank only adds HfO₂ to HfO₂, which should shift nothing, yet its vacuum step lies 0.26 ± 0.05 V from that of the stack with no layer, for an unknown cause. So the zero of these shifts is unsure by about that much, and those from the blank were mostly more negative than the measured ones.", "threshold_shift_of_all_cells_V": {"mean": -0.614, "standard_error": 0.071, "cells": 128, "mean_from_the_stack_with_no_layer": -0.349}, "r2SCAN": {"vacuum_step_hafnia_less_silica_eV": -0.288, "slab_gap_eV": 4.116, "highest_filled_state_shares": {"O": 0.95, "Si": 0.0, "Hf": 0.04, "Dy": 0.0, "Li": 0.0}, "lowest_empty_state_shares": {"O": 0.62, "Si": 0.09, "Hf": 0.15, "Dy": 0.11, "Li": 0.03}, "threshold_shift_V": -2.098, "largest_force_left_eV_per_angstrom": 0.09, "dopants": {"Dy": {"effective_coordination_number": 4.96, "oxygen_bond_angstrom": 2.262, "share_of_its_oxygens_on_Si": 0.33, "share_of_its_oxygens_on_Hf": 0.72}, "Li": {"effective_coordination_number": 3.05, "oxygen_bond_angstrom": 1.98, "share_of_its_oxygens_on_Si": 0.53, "share_of_its_oxygens_on_Hf": 0.67}}, "Si_O_Si_bridges": 42, "oxygens_on_one_Si": 12, "O_O_bonds": 0}, "structure_from_the_learned_potentials": {"cell_angstrom": [10.5, 10.5, 29.0], "elements": "O Si Si Si O O O Si O O O Si Si O Si O Si Si Si O Si O O Si O O O Si Si O O O O O Si O O Si O O Si O O O O Si O O Si O O O O Si O Si O O O Si Si O O Si O O O O O O O O Hf O O Hf O O O O Hf O O Hf Hf O Hf O O O Hf O Hf O O O O O Hf O Hf O O O Hf O O Hf O O Hf Hf O O Hf O O O O Hf Hf O O O O Hf O Hf O O Hf O O O Hf O O O Hf O Hf O O Hf Dy Li Li O O O Dy O O Li Dy O O Li O Dy", "tags": "1110001111100100011011100101100111000101100000110010101100000111001000012121221112122112221111122121211122121111212222112211112222121122222211211111111111111111", "positions_angstrom": [[5.164, 3.378, 12.697], [4.369, 4.45, 11.735], [6.423, 7.375, 9.418], [1.159, 3.825, 6.275], [6.919, 7.622, 6.29], [6.469, 1.469, 6.512], [10.005, 4.186, 10.242], [8.789, 3.566, 11.154], [2.537, 0.943, 13.064], [7.669, 0.509, 11.529], [4.392, 10.308, 17.616], [8.874, 3.632, 6.6], [10.361, 4.846, 8.775], [2.291, 8.705, 13.11], [3.841, 4.795, 6.078], [1.033, 4.197, 7.861], [7.846, 0.888, 7.189], [7.15, 1.242, 10.137], [4.736, 9.905, 10.157], [4.77, 3.497, 5.679], [7.052, 5.916, 11.74], [10.029, 0.692, 10.612], [3.02, 0.723, 15.669], [8.081, 8.376, 7.174], [1.217, 0.791, 8.511], [9.346, 2.489, 12.26], [1.856, 8.238, 7.692], [6.969, 7.676, 14.137], [0.633, 10.399, 9.751], [8.982, 2.022, 6.893], [10.392, 9.069, 9.144], [8.04, 4.678, 12.056], [5.542, 8.486, 10.217], [5.46, 5.671, 11.759], [2.26, 1.358, 7.409], [3.602, 4.779, 7.678], [3.718, 9.927, 8.902], [9.23, 0.848, 12.015], [2.317, 4.683, 5.486], [7.636, 2.786, 10.288], [2.611, 10.01, 12.254], [7.567, 8.204, 8.734], [1.594, 2.268, 6.26], [10.159, 4.002, 5.648], [4.715, 6.122, 5.757], [6.066, 3.047, 6.562], [4.139, 3.901, 10.202], [5.6, 0.785, 10.082], [0.318, 7.854, 8.168], [0.245, 6.421, 8.941], [1.741, 10.025, 10.873], [8.157, 9.908, 6.633], [3.576, 3.038, 14.844], [4.162, 3.597, 8.62], [9.592, 0.154, 13.378], [4.631, 6.514, 15.592], [7.372, 3.883, 6.038], [3.384, 2.216, 8.221], [7.768, 0.681, 8.775], [3.17, 9.232, 7.526], [5.41, 7.195, 6.767], [2.994, 5.054, 12.306], [7.308, 6.309, 10.215], [2.596, 1.716, 14.49], [5.585, 6.609, 8.282], [2.811, 0.039, 6.632], [4.159, 9.976, 11.678], [9.612, 7.793, 7.047], [8.996, 4.578, 7.923], [4.389, 8.449, 6.835], [5.712, 3.369, 8.134], [3.148, 5.98, 15.171], [4.139, 0.01, 23.085], [1.625, 10.328, 17.952], [5.611, 0.011, 21.7], [3.07, 10.282, 19.349], [2.846, 8.767, 23.458], [8.131, 7.009, 21.506], [8.082, 7.292, 15.242], [6.873, 8.817, 19.784], [4.309, 1.747, 17.076], [8.135, 3.51, 21.507], [10.405, 8.962, 16.28], [4.139, 3.51, 23.088], [6.723, 5.263, 21.992], [6.797, 6.987, 17.888], [1.795, 4.266, 15.694], [5.606, 7.011, 21.698], [0.04, 1.76, 23.508], [0.04, 8.761, 23.511], [5.681, 3.526, 14.618], [0.268, 3.992, 16.872], [7.673, 2.432, 16.741], [6.901, 1.615, 19.952], [1.772, 5.209, 19.873], [2.886, 0.011, 21.5], [5.287, 8.759, 23.513], [1.716, 8.655, 19.892], [9.391, 3.51, 23.088], [9.648, 6.723, 18.093], [1.473, 5.264, 21.986], [1.413, 2.048, 19.72], [5.797, 3.008, 17.733], [5.392, 5.126, 16.062], [1.476, 1.762, 21.985], [0.355, 7.013, 21.695], [7.103, 5.377, 19.869], [6.726, 1.76, 21.993], [4.233, 8.529, 19.347], [9.391, 8.995, 19.308], [5.74, 8.788, 17.968], [8.2, 7.194, 19.389], [5.611, 3.511, 21.701], [4.228, 5.22, 18.939], [1.475, 8.763, 21.984], [0.36, 0.012, 21.695], [0.038, 5.262, 23.511], [5.284, 5.262, 23.514], [8.009, 4.26, 17.558], [2.814, 3.461, 19.417], [9.389, 7.011, 23.088], [8.137, 0.004, 21.508], [1.966, 7.17, 17.719], [9.199, 1.403, 15.914], [5.892, 1.793, 15.583], [8.06, 0.17, 19.345], [2.884, 3.513, 21.504], [9.394, 0.008, 23.087], [8.097, 5.263, 23.462], [8.1, 1.763, 23.463], [0.449, 8.451, 18.07], [2.844, 5.266, 23.457], [7.457, 7.146, 12.675], [3.918, 1.697, 19.152], [6.724, 8.761, 21.991], [2.879, 7.02, 21.502], [0.358, 3.513, 21.696], [2.847, 1.763, 23.457], [4.136, 7.012, 23.086], [5.288, 1.76, 23.514], [2.955, 6.843, 19.364], [7.233, 10.173, 17.475], [8.097, 8.76, 23.464], [6.12, 4.981, 18.165], [0.484, 1.789, 17.525], [2.984, 9.484, 16.405], [6.221, 10.144, 12.661], [2.693, 3.117, 17.348], [0.582, 5.526, 14.678], [9.027, 1.732, 18.459], [9.25, 5.594, 16.219], [1.185, 2.492, 14.796], [4.58, 7.754, 16.605], [8.215, 3.184, 19.672], [8.731, 9.807, 15.334], [6.875, 9.282, 14.124], [7.624, 3.666, 15.064], [9.867, 2.103, 14.267], [5.481, 6.979, 14.287], [2.018, 6.586, 13.399]]}, "structure_after_r2SCAN": {"cell_angstrom": [10.5, 10.5, 29.0], "elements": "O Si Si Si O O O Si O O O Si Si O Si O Si Si Si O Si O O Si O O O Si Si O O O O O Si O O Si O O Si O O O O Si O O Si O O O O Si O Si O O O Si Si O O Si O O O O O O O O Hf O O Hf O O O O Hf O O Hf Hf O Hf O O O Hf O Hf O O O O O Hf O Hf O O O Hf O O Hf O O Hf Hf O O Hf O O O O Hf Hf O O O O Hf O Hf O O Hf O O O Hf O O O Hf O Hf O O Hf Dy Li Li O O O Dy O O Li Dy O O Li O Dy", "tags": "1110001111100100011011100101100111000101100000110010101100000111001000012121221112122112221111122121211122121111212222112211112222121122222211211111111111111111", "positions_angstrom": [[5.037, 3.358, 12.691], [4.287, 4.44, 11.717], [6.423, 7.374, 9.421], [1.159, 3.825, 6.275], [6.919, 7.622, 6.29], [6.469, 1.469, 6.512], [10.0, 4.163, 10.232], [8.773, 3.538, 11.142], [2.414, 0.884, 13.01], [7.626, 0.49, 11.509], [4.181, 10.194, 17.584], [8.874, 3.632, 6.6], [10.361, 4.846, 8.775], [2.216, 8.633, 13.07], [3.841, 4.795, 6.078], [1.033, 4.197, 7.861], [7.846, 0.888, 7.189], [7.12, 1.234, 10.129], [4.718, 9.895, 10.169], [4.77, 3.497, 5.679], [7.005, 5.869, 11.71], [10.021, 0.665, 10.625], [2.846, 0.635, 15.606], [8.081, 8.376, 7.174], [1.217, 0.791, 8.511], [9.306, 2.45, 12.245], [1.856, 8.238, 7.692], [6.785, 7.588, 14.107], [0.626, 10.397, 9.748], [8.982, 2.022, 6.893], [10.392, 9.069, 9.144], [8.034, 4.666, 12.027], [5.539, 8.486, 10.212], [5.421, 5.61, 11.668], [2.26, 1.358, 7.409], [3.602, 4.779, 7.678], [3.718, 9.927, 8.902], [9.182, 0.805, 12.009], [2.317, 4.683, 5.486], [7.61, 2.778, 10.271], [2.56, 9.944, 12.236], [7.567, 8.204, 8.734], [1.594, 2.268, 6.26], [10.159, 4.002, 5.648], [4.715, 6.122, 5.757], [6.066, 3.047, 6.562], [4.078, 3.868, 10.192], [5.57, 0.783, 10.073], [0.318, 7.854, 8.168], [0.245, 6.421, 8.941], [1.743, 9.973, 10.828], [8.157, 9.908, 6.633], [3.368, 2.982, 14.78], [4.162, 3.597, 8.62], [9.474, 0.094, 13.377], [4.418, 6.433, 15.5], [7.372, 3.883, 6.038], [3.384, 2.216, 8.221], [7.768, 0.681, 8.775], [3.17, 9.232, 7.526], [5.41, 7.195, 6.767], [2.91, 5.071, 12.242], [7.312, 6.303, 10.202], [2.422, 1.644, 14.444], [5.585, 6.609, 8.282], [2.811, 0.039, 6.632], [4.126, 9.952, 11.686], [9.612, 7.793, 7.047], [8.996, 4.578, 7.923], [4.389, 8.449, 6.835], [5.712, 3.369, 8.134], [2.937, 5.907, 15.076], [3.852, -0.142, 23.014], [1.417, 10.186, 17.878], [5.325, -0.141, 21.63], [2.831, 10.122, 19.288], [2.56, 8.615, 23.387], [7.845, 6.857, 21.435], [7.867, 7.192, 15.229], [6.612, 8.679, 19.707], [4.074, 1.626, 17.055], [7.848, 3.358, 21.436], [10.174, 8.892, 16.243], [3.852, 3.358, 23.017], [6.436, 5.111, 21.921], [6.536, 6.844, 17.825], [1.562, 4.172, 15.646], [5.32, 6.859, 21.627], [-0.247, 1.608, 23.438], [-0.247, 8.61, 23.44], [5.479, 3.458, 14.629], [0.03, 3.862, 16.801], [7.449, 2.316, 16.731], [6.63, 1.454, 19.858], [1.487, 5.067, 19.803], [2.599, -0.141, 21.429], [5.0, 8.607, 23.443], [1.452, 8.504, 19.809], [9.104, 3.358, 23.018], [9.38, 6.588, 18.015], [1.186, 5.113, 21.916], [1.116, 1.924, 19.632], [5.54, 2.906, 17.66], [5.145, 5.051, 16.029], [1.19, 1.61, 21.914], [0.068, 6.862, 21.625], [6.824, 5.245, 19.814], [6.44, 1.608, 21.923], [3.976, 8.36, 19.252], [9.139, 8.84, 19.248], [5.502, 8.659, 17.896], [7.939, 7.052, 19.325], [5.324, 3.359, 21.63], [3.959, 5.082, 18.884], [1.189, 8.611, 21.913], [0.073, -0.14, 21.624], [-0.249, 5.11, 23.44], [4.998, 5.11, 23.443], [7.773, 4.114, 17.577], [2.523, 3.328, 19.359], [9.102, 6.859, 23.017], [7.85, -0.148, 21.437], [1.696, 6.99, 17.643], [8.974, 1.323, 15.872], [5.693, 1.696, 15.529], [7.817, 0.022, 19.284], [2.597, 3.361, 21.433], [9.107, -0.144, 23.016], [7.811, 5.111, 23.391], [7.813, 1.611, 23.392], [0.197, 8.294, 18.006], [2.557, 5.115, 23.386], [7.355, 7.099, 12.66], [3.64, 1.568, 19.104], [6.438, 8.609, 21.92], [2.593, 6.868, 21.431], [0.072, 3.361, 21.625], [2.561, 1.612, 23.386], [3.849, 6.861, 23.015], [5.001, 1.608, 23.443], [2.678, 6.69, 19.3], [7.021, 10.027, 17.389], [7.811, 8.608, 23.393], [5.849, 4.863, 18.131], [0.253, 1.654, 17.465], [2.756, 9.407, 16.338], [6.069, 10.195, 12.718], [2.45, 2.993, 17.286], [0.372, 5.416, 14.613], [8.797, 1.578, 18.411], [8.981, 5.415, 16.169], [0.994, 2.377, 14.753], [4.354, 7.693, 16.482], [7.966, 3.042, 19.607], [8.5, 9.733, 15.326], [6.672, 9.192, 14.096], [7.421, 3.624, 15.075], [9.699, 2.004, 14.272], [5.313, 6.848, 14.205], [1.802, 6.513, 13.337]]}, "notes_on_the_results": {"known_limit": "Where our DFT code holds a lanthanide's 4f shell in the core, it uses pslibrary's PAW files with an added f projector. That projector was set by agreement with VASP, so a repeat in VASP isn't wholly independent. "}, "run_times": ["melt and quench of 2 cells with the learned potential PET-MAD, 64 runs (160 atoms): 2,082 to 7,195 s each on 4 vCPUs (AMD EPYC, Intel Xeon).", "r²SCAN relaxation in our DFT code, 128 runs (160 atoms): 103 to 866 s each on 16 vCPUs (AMD EPYC, Intel Xeon).", "HSE06 single point in our DFT code, 4 runs (160 atoms): 633 to 886 s each on 16 vCPUs (AMD EPYC, Intel Xeon)."]}